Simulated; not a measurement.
{"formula": "Y8BSe3S4", "space_group": "R-3m", "property": "electric field gradients and quadrupole couplings", "method": {"name": "r²SCAN", "program": "dft", "known_error": "In our tests on 74 crystals, 83 quadrupole couplings of various elements lay typically 10% from the measured ones, and within 25% four times in five, though small ones can be far off."}, "notes": ["The gradients are for atoms at rest. Vzz is the tensor's principal value of largest size. A coupling is the size of eQVzz/h, for the isotope's tabulated quadrupole moment Q (Stone, IAEA, INDC(NDS)-0833, 2021). A site's number counts its element's sites in the structure's order.", "At Y1, Y2, Se, S1 and S2, a coarser mesh of k-points may change the gradient by up to a quarter, or by 0.04 × 10²¹ V/m² where it is small."], "caution": "Some of these results are doubtful; see the notes after them.", "values": {"sites": {"Y1": {"Vzz_1e21_V_per_m2": -0.34, "asymmetry": 0.0}, "Y2": {"Vzz_1e21_V_per_m2": -4.67, "asymmetry": 0.09}, "B": {"Vzz_1e21_V_per_m2": 0.03}, "Se": {"Vzz_1e21_V_per_m2": 2.38, "asymmetry": 0.33}, "S1": {"Vzz_1e21_V_per_m2": -0.93, "asymmetry": 0.0, "isotope": "33S", "quadrupole_coupling_size_MHz": 1.56, "highest_NQR_line_MHz": 0.778}, "S2": {"Vzz_1e21_V_per_m2": 0.74, "asymmetry": 0.43, "isotope": "33S", "quadrupole_coupling_size_MHz": 1.24, "highest_NQR_line_MHz": 0.637}}}, "structure": {"cell": {"a": 7.976, "c": 19.314}, "sites": [["Y", "6c", 0, 0, 0.2436], ["Y", "18h", 0.152, 0.848, 0.0805], ["B", "3a", 0, 0, 0], ["Se", "9e", 0.5, 0, 0], ["S", "3b", 0, 0, 0.5], ["S", "9d", 0.5, 0, 0.5]], "relaxed_in": "r²SCAN", "starting_structure": "a calculated one from the Alexandria database"}, "ground_state": {"method": "r²SCAN", "program": "dft", "energy_above_hull_meV_per_atom": 22, "magnetic_order": "none"}, "notes_on_the_results": {"notes": ["At B, a coarser mesh of k-points changes the gradient by 16%.", "By Löwdin's projections, B's p orbital along the axis of Vzz holds 0.94 electrons, and the two across it 0.95 each on average. These counts move charge from anions to cations, so they compare only between sites with like neighbours, and to about 0.03 electron. In our tests an imbalance of under 0.2 electron followed the gradient poorly.", "At B the asymmetry comes out as 0.00, with Vzz along c, and 11B's coupling and highest NQR line as 0.033 and 0.016 MHz. Only Vzz is given as a value, and it shows only that the gradient is near zero, since in a metal so small a one may be mostly the k-mesh's noise."]}, "run_times": {"this_property": ["r²SCAN single point with electric field gradients, 2 runs (16 atoms): 9 s (7×7×7 k-mesh) and 14 s (8×8×8 k-mesh) on 16 vCPUs (AMD EPYC).", "r²SCAN single point (16 atoms, 676 k-points): 23 s on 16 vCPUs (AMD EPYC).", "Together these used 12 vCPU-minutes."]}}